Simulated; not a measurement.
{"material": "amorphous Al₅₈Si₂₁La₁₂Ba₉ oxide", "family": "silicate glasses and oxynitrides", "design": {"base": "Al", "second": "Ba", "second_percent": 9, "third": "La", "third_percent": 12, "fourth": "Si", "fourth_percent": 21, "nitrogen": 0}, "nominal_atomic_percent": {"Al": 22.66, "Ba": 3.52, "La": 4.69, "O": 60.94, "Si": 8.2}, "method": "The learned potential PET-MAD-S 1.6 cooled 6 melts of about 101 atoms (starting temperature 3600 to 4100 K) at 78 to 91 K/ps, with its pressure corrected to DFT's, to 45% of their starting temperature, and then to 300 K in a few ps. r²SCAN+rVV10 then relaxed each glass's atoms and volume at 0 K. Springs kept the hot anions from pairing. So fast a quench leaves more disorder than a real glass has, and the composition may really crystallise or unmix. VASP then calculated the cells in r²SCAN+rVV10 at one k-point, without spin. A cell counts as relaxed if no force is over 0.15 eV/Å. A learned potential proposes how the ions follow a strain or a field, and directions in which it slides are pinned. That can leave one cell's modulus a fifth too high. The moduli are Voigt's averages, an upper bound. Neighbours are counted within 1.32 times the cation's usual distance to its three nearest anions, and their means are over the cations. The mean bond length averages each kind of bond's median. The formation energy is from the elements' crystals and molecules, whose runs had their own cutoff and k-meshes, with no correction. ε∞ and the Born charges are plain r²SCAN's. The spectrum is VASP's r²SCAN+U, with a U of 3 eV on La's 4f shell, in Dudarev's form. It is of independent electrons on a 2×2×2 mesh, with the empty bands raised by HSE06's shift from r²SCAN+U's levels. Tauc's line is fitted where α is 30,000 to 200,000 per cm, and no gap is given where it ends well below the cells' lowest transitions. The index is at 633 nm, from ε∞ in a finite field, with that spectrum's dispersion.", "check_against_measurements": {"summary": "Against measurements on dense films and bulk glasses of oxides and oxynitrides, this method's mean error, and its root-mean-square error in a change, were: density 1% low and 5% (45 cases); Young's modulus 18% low and 21% (29 cases); index 1% high and 3% (34 cases); dielectric constant κ 3% low and 37% (76 cases); Tauc gap 13% low and 23% (31 cases, and 1 with no value). Over amorphous materials of all sorts, they were 1% high and 2% for 50 bond lengths, and 1% high and 13% for 53 coordination numbers. No formation energy or thermal conductivity was compared. Those cases had no U on La, so the Tauc gap and the index with it haven't been compared with measurements.", "properties": {"density": {"bar": "met", "least_change_taken_as_resolved": "12%"}, "Young's modulus": {"bar": "missed, with an error in a change of 21% (23% among films), against a bar of 11% and 64% for predicting no change", "least_change_taken_as_resolved": "26%"}, "refractive index": {"bar": "missed, with an error in a change of 4.1% among films, against a bar of 3.5% and 19% for predicting no change", "least_change_taken_as_resolved": "7%"}, "dielectric constant κ": {"bar": "missed, with an error in a change of 37% (45% among films), against a bar of 15% and 90% for predicting no change", "least_change_taken_as_resolved": "57%"}, "Tauc gap": {"bar": "missed, with an error in a change of 23%, against a bar of 9% and 39% for predicting no change", "least_change_taken_as_resolved": "26%"}, "mean bond length": {"bar": "missed, with an error in a change of 2.7% among films, against a bar of 2% and 22% for predicting no change", "least_change_taken_as_resolved": "4%"}, "mean coordination number": {"bar": "missed, with an error in a change of 13% (15% among films), against a bar of 10% and 69% for predicting no change", "least_change_taken_as_resolved": "17%"}}}, "density_g_per_cm3": {"mean": 3.689, "standard_error": 0.043, "cells": 6}, "youngs_modulus_gpa": {"mean": 96.0, "standard_error": 4.58, "cells": 6}, "refractive_index": {"mean": 1.691, "standard_error": 0.01, "cells": 4}, "static_dielectric_constant": {"mean": 9.939, "standard_error": 0.359, "cells": 4}, "tauc_gap_ev": {"mean": 6.024, "standard_error": 0.045, "cells": 4}, "mean_coordination": {"mean": 4.987, "standard_error": 0.05, "cells": 6}, "mean_bond_length_angstrom": {"mean": 2.051, "standard_error": 0.006, "cells": 6}, "formation_energy_ev_per_atom": {"mean": -3.267, "standard_error": 0.009, "cells": 6}, "reuss_lower_bound_on_youngs_modulus_gpa": 89.303, "neighbours": {"Al": {"O": {"number": 4.394, "median_distance_angstrom": 1.782}}, "Ba": {"O": {"number": 8.19, "median_distance_angstrom": 2.87}}, "La": {"O": {"number": 7.138, "median_distance_angstrom": 2.549}}, "O": {"Al": {"number": 1.636, "median_distance_angstrom": 1.782}, "Ba": {"number": 0.467, "median_distance_angstrom": 2.87}, "La": {"number": 0.562, "median_distance_angstrom": 2.549}, "Si": {"number": 0.533, "median_distance_angstrom": 1.631}}, "Si": {"O": {"number": 4.0, "median_distance_angstrom": 1.631}}}, "spectrum": {"note": "Near and below the gap it includes the defect states that so fast a quench leaves.", "photon_energy_ev": [5.0, 5.5, 6.0, 6.5, 7.0, 7.5, 8.0, 8.5, 9.0], "epsilon_2": [0.0, 0.004, 0.035, 0.127, 0.312, 0.711, 1.202, 1.761, 2.198]}, "notes_on_the_results": {"remarks": ["HSE06's highest filled and lowest empty levels at Γ, which may be a defect's, lie 5.53, 5.40, 5.39, 5.47 eV apart in the cells. It puts the six levels on each side of the gap 1.16 eV further apart, on average, than r²SCAN+U does.", "Tauc's line is fitted to the cells' mean r²SCAN+U spectrum of independent electrons, raised by that much, where α is 30,000 to 200,000 cm⁻¹. α first reaches 10,000 cm⁻¹ at 6.25 eV and 100,000 cm⁻¹ at 7.35 eV.", "The cells' own indices are 1.699, 1.714, 1.665, 1.685, and those cells' mean density is 3.707 g/cm³."]}, "run_times": ["melt and quench on the learned potential PET-MAD-S 1.6 (with VASP's single points, to correct its pressure), 6 runs (100 to 102 atoms): 5,603 to 6,930 s each on 4 vCPUs (AMD EPYC, Intel Xeon).", "r²SCAN+rVV10 relaxation in VASP, 6 runs (100 to 102 atoms): 343 to 1,553 s each on 16 vCPUs (AMD EPYC, Intel Xeon).", "r²SCAN response to a field in VASP, 4 runs (100 to 102 atoms): 976 to 1,983 s each on 16 vCPUs (AMD EPYC).", "r²SCAN+rVV10 force constants in VASP, 4 runs (100 to 102 atoms): 529 to 798 s each on 16 vCPUs (AMD EPYC, Intel Xeon).", "r²SCAN+rVV10 elastic constants in VASP, 6 runs (100 to 102 atoms): 633 to 1,314 s each on 16 vCPUs (AMD EPYC, Intel Xeon).", "HSE06 levels in VASP, 4 runs (100 to 102 atoms): 142 to 248 s each on 16 vCPUs (AMD EPYC, Intel Xeon).", "r²SCAN+U levels in VASP, 4 runs (100 to 102 atoms): 126 to 175 s each on 4 vCPUs (AMD EPYC, Intel Xeon).", "r²SCAN+U optical spectrum in VASP, 4 runs (100 to 102 atoms): 508 to 1,056 s each on 16 vCPUs (AMD EPYC, Intel Xeon)."]}